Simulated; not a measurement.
{"property": "XPS core-level shifts at a defect", "host": "α-quartz SiO₂", "formula": "SiO2", "space_group": "P3_221", "defect": "Hf on a site of Si next to P on a site of Si", "symbol": "Hf_Si–P_Si(+1)", "charge": 1, "series": ["Core-level shifts of Hf in α-quartz SiO₂", "Core-level shifts of P in α-quartz SiO₂", "Core-level shifts of the host's atoms around a guest on a site of Si next to P on a site of Si in α-quartz SiO₂"], "method": "Every value is calculated by DFT, and not measured, in the plane-wave PAW program VASP 6.6.1. The cell has 144 sites, on a lattice from r²SCAN in our DFT code, with one mean-value k-point, a cutoff of 410 eV and the PAW files Hf_sv_GW, O, P_GW and Si_GW. The start is the lowest state of this charge in an earlier search of many sites, shapes and spins, in r²SCAN and HSE06. Its relaxation is in the meta-GGA r²SCAN, as a closed shell. That state's bonds, charges and core levels are used to choose at most three atoms, within 5.5 Å of the defect. On that structure, r²SCAN, the screened hybrid HSE06 and the GGA PBEsol give each one's binding energy as the difference of two total energies (ΔSCF), without and with a whole core hole. Its electron leaves the cell, the valence electrons relax, and the atoms and the other core electrons are held. The hole has no spin, and there is no spin–orbit coupling. Such an energy holds a constant of the PAW file, so only its shift is given, from a reference in the same supercell. Our own code aligns each cell with the perfect one by its far atoms' core levels, and takes out the potential of a charged defect's images, as Kumagai and Oba's point charges (Phys. Rev. B 89, 195205) in the crystal's calculated static permittivity. Bader charges are from critic2, with the smooth valence density summed in the whole density's basins, so they can differ from all-electron ones. The warm-ups start from neutral atoms' density, which in a charged cell draws a harmless warning from VASP's mixer (BRMIX).", "definitions": "A positive shift is to a higher binding energy. It's that between two peaks of one sample, with one Fermi level, in the limit of few defects. A defect that moves the Fermi level also moves all the peaks together, which isn't counted. A charged defect's own potential is counted, with no screening by free carriers or by a nearby defect of the other sign. The initial-state part is from the Kohn–Sham core level in the ground state, and the screening part is the rest, which is negative where the electrons screen the hole better than at the reference. The final state is the one that an SCF with a closed shell reached, and there are no satellites, widths or intensities. Few atoms lie beside a dilute defect, so a shift doesn't show that its peak could be seen. A small v is a vacancy.", "lab_check": "This method missed its lab check, whose mark was a mean miss of 25%. On 36 shifts of a host's atom with one or two known bonds changed, r²SCAN's mean miss was 0.63 eV, or 56% of the measured shifts' mean size (59% in HSE06 and 52% in PBEsol). Of the 34 that were measured at 0.3 eV or more, it gave 33 the right sign and 1 almost no shift, but it gave the smaller shift of Si–H in silicon the wrong sign. All are lines of O, C, Si, Ge or As, so no metal's line was checked, and none was measured at a lone defect in a bulk crystal. They are of the same bond at a surface, at an interface or in a film, where its strain, screening and charge differ. Our shift was too large in 13 of the 14 where our defect was charged (mostly O–H), and too small in 15 of the 22 where it was neutral. On 6 shifts between two forms of a guest, mostly in heavily doped or implanted samples, r²SCAN's mean miss was 2.55 eV (89%), with every sign right. Most of that miss is from two shifts in SiO₂ between forms of opposite charge, which it made about 2.5 times too large.", "known_error": "In our tests in r²SCAN, a cell about twice as large moved 35 shifts at 16 charged defects by a mean 0.02 eV (1.5% of their mean size) and at most 0.08, and 12 shifts at 6 neutral ones by a mean 0.04 eV (6%) and at most 0.15, at a deep defect in silicon. A cutoff of 600 eV with harder PAW files for the light elements moved 20 shifts by a mean 0.01 eV (0.7%). Like atoms' core levels in the perfect cells differ by up to 0.04 eV, and mostly by under 0.01, so a shift of under 0.1 eV means little. Searching 61 defects again, with three times the random moves, found a lower state at 7 of their 183 stable charges (4%).", "notes": ["In our tests on a few gas molecules, this PAW file for Hf, with its frozen core, made Hf 4f shifts from the HfO₂ molecule's line about 0.3 eV (19%) larger than all-electron ΔSCF's in PySCF.", "In our tests on a few gas molecules, the frozen core of this PAW file for P made P 2p shifts about 8% larger than all-electron ΔSCF's in PySCF."], "lines": [{"line": "Hf 4f", "atom": "Hf1", "which": "the defect's own Hf", "neighbours_in_r²SCAN": "4 O at 1.90 to 2.00 Å", "Bader_charge_in_r²SCAN_e": 2.6, "against": "the line of Hf_Si(0) in the same crystal", "shift_eV": {"r²SCAN": 1.24, "HSE06": 1.26, "PBEsol": 1.22}, "agreement_between_methods": "The three methods agree on the sign. They span 0.04 eV, or 3% of their mean size.", "parts_in_r²SCAN_eV": {"initial_state": 1.25, "screening": -0.01}, "alignment_and_images_included_in_r²SCAN_eV": 0.72, "reference_sites_in_r²SCAN": [{"neighbours": "4 O at 1.92 to 1.93 Å", "Bader_charge_e": 2.58}]}, {"line": "P 2p", "atom": "P2", "which": "the defect's own P", "neighbours_in_r²SCAN": "4 O at 1.51 to 1.54 Å", "Bader_charge_in_r²SCAN_e": 3.81, "against": "the line of P_Si(+1) in the same crystal", "shift_eV": {"r²SCAN": -0.39, "HSE06": -0.38, "PBEsol": -0.37}, "agreement_between_methods": "The three methods agree on the sign. They span 0.02 eV, or 5% of their mean size.", "parts_in_r²SCAN_eV": {"initial_state": -0.35, "screening": -0.04}, "alignment_and_images_included_in_r²SCAN_eV": 0.04, "reference_sites_in_r²SCAN": [{"neighbours": "4 O at 1.53 Å", "Bader_charge_e": 3.82}]}, {"line": "O 1s", "atom": "O3", "which": "the O whose bonds the defect changes most, or one of several such, which is on or near a site of its own, 1.5 Å from the nearest part of the defect", "neighbours_in_r²SCAN": "1 P at 1.51 Å and 1 Hf at 2.00 Å", "Bader_charge_in_r²SCAN_e": -1.45, "against": "the line of O in the perfect crystal", "shift_eV": {"r²SCAN": 1.64, "HSE06": 1.7, "PBEsol": 1.61}, "agreement_between_methods": "The three methods agree on the sign. They span 0.09 eV, or 5% of their mean size.", "parts_in_r²SCAN_eV": {"initial_state": 1.94, "screening": -0.3}, "alignment_and_images_included_in_r²SCAN_eV": 0.78, "reference_sites_in_r²SCAN": [{"neighbours": "2 Si at 1.61 to 1.62 Å", "Bader_charge_e": -1.62}]}], "structure_in_r²SCAN": {"shape": "One Hf lies on a 4-fold site of Si, with 4 O at 1.90 to 2.00 Å. One P lies on a 4-fold site of Si, with 4 O at 1.51 to 1.54 Å. Those two atoms are 3.33 Å apart.", "largest_force_eV_per_Å": 0.02, "triplet_above_the_closed_shell_at_this_structure_and_k_point_eV": 6.8, "nearest_and_most_shifted_atoms": {"columns": "atom, x, y and z (Å from the defect's middle), Bader charge (e), and initial-state shift (eV; Hf 4f, O 1s, P 2p and Si 2p) from its own site in the perfect crystal, or for one of the defect's own atoms from its reference", "rows": ["Hf1 -0.508 1.261 0.958 +2.60 +1.25", "P2 0.508 -1.261 -0.958 +3.81 -0.35", "O3 -0.407 -0.176 -0.431 -1.45 +1.94", "O4 -0.351 -2.394 -1.510 -1.58 +2.28", "O5 1.387 -1.784 0.193 -1.58 +2.31", "O6 1.414 -0.685 -2.062 -1.57 +2.35", "O7 -1.188 2.857 0.175 -1.42 +0.51", "O8 1.229 1.559 1.689 -1.42 +0.56", "O9 -1.668 0.569 2.308 -1.42 +0.53", "Si10 1.894 0.802 -2.664 +3.23 +1.38", "Si11 1.861 -3.213 0.918 +3.23 +1.26", "Si12 -0.532 -3.560 -2.687 +3.24 +1.19", "Si13 2.075 0.826 2.857 +3.22 +0.51", "Si14 -2.236 3.285 -0.978 +3.22 +0.44", "Si15 -3.168 0.816 2.850 +3.23 +0.42", "O16 1.896 -4.289 -0.274 -1.61 +0.91", "O17 1.945 1.832 -1.420 -1.62 +1.17"]}, "references": {"Hf_Si(0)": "One Hf lies on a 4-fold site of Si, with 4 O at 1.92 to 1.93 Å.", "P_Si(+1)": "One P lies on a 4-fold site of Si, with 4 O at 1.53 Å."}, "primitive_cell_Å": ["4.9192 0.0000 0.0000", "-2.4596 4.2602 0.0000", "0.0000 0.0000 5.4160"], "supercell_matrix": [[-2, 1, 0], [-2, -3, 0], [2, 1, 2]], "nearest_image_Å": 13}, "run_times": ["r²SCAN relaxation in VASP, with core levels and a triplet's single point (144 atoms): 845 s on 16 vCPUs (AMD EPYC).", "r²SCAN relaxation of the perfect cell in VASP, with core levels and Bader charges (144 atoms): 271 s on 16 vCPUs (Intel Xeon).", "r²SCAN relaxation in VASP, with core levels, a triplet's single point and Bader charges, 2 runs (144 atoms): 820 to 1,030 s each on 16 vCPUs (AMD EPYC).", "r²SCAN single point in VASP, and its Bader charges in critic2, 4 runs (144 atoms): 191 to 267 s each on 16 vCPUs (AMD EPYC, Intel Xeon).", "r²SCAN single points without a core hole and with each, in VASP, from a semilocal warm-up, 4 runs (144 atoms): 248 to 887 s each on 16 vCPUs (AMD EPYC, Intel Xeon).", "HSE06 single point without a core hole, in VASP, from a semilocal warm-up, 4 runs (144 atoms): 470 to 815 s each on 16 vCPUs (AMD EPYC, Intel Xeon).", "HSE06 single point with a core hole, in VASP, from a semilocal warm-up, 6 runs (144 atoms): 522 to 1,075 s each on 16 vCPUs (AMD EPYC, Intel Xeon).", "PBEsol single points without a core hole and with each, in VASP, from a semilocal warm-up, 4 runs (144 atoms): 157 to 374 s each on 16 vCPUs (AMD EPYC).", "PBEsol single point without a core hole, in VASP, from a semilocal warm-up (144 atoms): 74 s on 16 vCPUs (Intel Xeon)."]}